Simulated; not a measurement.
{"film": "Mo2N", "face": "β-Mo₂N(001)", "precursor": "MoO2Br2", "co_reactants": ["NH3", "H2"], "about": "A calculated cycle of thermal atomic layer deposition (ALD), in growth on one face of the film itself, so it says nothing of nucleation on another material. Its values are calculated, and use a measurement only where they say so. The precursor and the process may never have been tried, and volatility wasn't calculated. * marks an adsorbed species, (g) a gas and (s) a solid. Formulas show which atoms are joined, and no multiple bonds.", "caveat": "In rev-vdW-DF2's tests of this slab with Cl, CO and an adatom, a finer k-mesh than the energies' moved an energy of adsorption by up to 0.03 eV (1.3%), a wider cell (where the site was the same) by 0.01 eV (0.4%), and more held layers by 0.01 eV (0.6%), where the percentages are of those energies' mean size. In rev-vdW-DF2 3.5% of the bulk crystal's phonon modes are imaginary, down to 125i cm⁻¹, so it may distort, though this slab didn't. By that functional's static energies this ending would take up more N wherever the film is stable, so a lone fragment here binds to a face that would probably be partly covered. Vibrations are taken on a rigid slab, so by the reduced mass the stretch of a bond to one of its N, other than H's, can be a quarter or more too low. The film is taken to be this form of the crystal, though it may grow in another, or be amorphous.", "series": ["Thermal ALD on β-Mo₂N(001) with NH3 and then H2, in which the metal's precursor changes", "Thermal ALD on β-Mo₂N(001) from MoO2Br2, in which the co-reactant changes", "Thermal ALD from MoO2Br2 and NH3 and then H2, in which the film or its face changes"], "conditions": "MoO2Br2 at 10 Pa for 2 s, then NH3 at 100 Pa for 10 s, then H2 at 100 Pa for 10 s, each followed by 5 s in vacuum.", "method": {"slab": "The slab was cut from the crystal at rev-vdW-DF2's lattice (a = 4.244, c = 7.987 Å), and is 10.3 Å thick, with its lowest 67% of atoms held and Mo and N outermost. In rev-vdW-DF2 it had the lowest surface energy of 12 endings with the film's own formula, of 8 low-index faces that aren't polar, each in its smallest cell.", "dft": "Plane-wave PAW DFT in our DFT code. Each adsorbed fragment and each step was calculated alone on a slab about 11 to 14 Å wide. Learned potentials proposed poses and paths, and rev-vdW-DF2 gave the structures and the adsorbates' harmonic vibrations. r²SCAN+rVV10, optB88-vdW and RPBE are single points on those. optB88-vdW is close kin to rev-vdW-DF2, so their agreement shows little. RPBE has no dispersion, and can leave a molecule unbound on those structures, which acts as a false barrier to its landing, so its kinetics means little for bulky precursors.", "network": "The steps were listed by rule: the loss of each ligand, the scissions of small fragments, chosen transfers of H and of ligands, and the ways to volatile products. A step outside that list may be faster. A metal complex or silane that any of our cycles doses is taken only in the pose in which it lands, even where a step makes it on the face. Some have a form that is lower by 0.2 to about 2 eV, so such a step can be far too slow. On a nitride the metal can also take one NH3, or a fragment of it, which may have fewer H as ligands leave. It keeps that while its other ligands leave in one assumed order. The metal and its N then join a nitride as at a kink, bare or with one adsorbed O, or in the further run with one halogen, and nitrides can grow in every run. No N bridges two adsorbed metal atoms, and the slab's own N can be bonded to, but leaves only by way of the solid. An amine or a hydrazine gives the metal N only by breaking on the face. For crowding, species with only N, H and the metal count as a co-reactant's, whichever reactant brought their N.", "rates": "Harmonic transition-state theory, on the adsorbates' own modes less a saddle's lowest, with those under 50 cm⁻¹ raised to that, and ideal gases with their full entropy. There's no tunnelling, and equivalent paths count once. Diffusion and a molecule's landing in its adsorbed state are assumed to have no barrier. An atom joins or leaves a solid, with no barrier, as a bare adatom. On a flat face a lone one usually lies well above the solid, so the last ligand may leave more easily at a real step or island. A metal atom can also do so with one of the face's O, as at a kink, and in a further run with one halogen. Either can give etching, which may or may not be real. Where DFT's layers of a compound film's own elements, or of Al or Zn, gather into islands, atoms also pass straight between those and the solids, which can speed etching as well as growth, though a step's values are a lone adatom's. Other atoms first have to leave theirs.", "simulation": "Our own mean-field rate equations, with 15 sites a nm² and nothing fitted to measurements, ran from the clean face for up to 100 cycles. Residues can go on building up for thousands, so even a growth that isn't marked as still changing may later fall, or stop. By-products never return, one with a metal, Si or B but no C or H leaves no faster than its vapour pressure in that functional allows (where it isn't also a reactant, and the calculated solids and 100 Pa of O2 can make it up; RPBE's is often many powers of ten above the others', and can give false etching), and the face keeps its structure. In a cycle, residues stay on top and block the face, and a solid that their chemical potentials favour is only noted. The precursor was also run by itself, on the steps that all its cycles on this face share, and once more with its metal's carbides, nitrides, oxides and phosphides free to grow and one atomic layer of the film within reach. Any carbon of its own can also become graphite, with no barrier, in a third such run, and in no other. In those three its own O, and its N except on a nitride, are crowded as its other fragments are. No other solid has a surface of its own, so the model can miss the growth of an oxide that ends a real window. The cycles ended sooner only where they repeated exactly, or were very slow to integrate. Any others are marked as still changing if their deposit varied by over 5% plus 0.005 atoms a nm² in the last 30, unless they swing. A swing's mean can depend on the time steps. The metal and each calculated compound of the film's two elements can grow, with no barrier to nucleation or to mixing, though a bare metal atom reaches a compound only through its pure solid, and one atomic layer of the earlier film can react in each cycle, or in the whole of a reactant's run by itself. Many windows rest on that depth. Bare foreign adatoms that are under 1e-20 a site name no solid, unless the face also holds islands of them, or bare carbon chains.", "crowding": "A fragment's binding weakens as in DFT's layers of it, or of one with the same two or more atoms other than H, and steeply beyond the densest, which a small cell can make too sharp for a large ligand. Any other, and NH3, is raised by the layer's spreading pressure times its van der Waals footprint, and if it's volatile by at most its binding. Any attraction in DFT's layers is left out, unless single atoms gather into islands. A gas with a calculated vapour pressure counts as volatile above 1e-4 Pa, a sharp switch that can itself start or stop the growth. Only this cycle's own layers lend their curves, so another cycle on this face may crowd the same fragment differently. A molecule that may lie on top of the layer takes almost no room, so one that evaporates slowly can pile up past a layer. A metal complex's saddle is raised as its reactants are, and any other by the mean of its two sides. There are no hydrogen bonds between unlike species, so NH3 and H2O are hindered too much. In 5678 of our rev-vdW-DF2 calculations of a fragment or a saddle in a layer of another, made after this rule was chosen, the mean rise was 0.52 eV, and 0.80 eV by this rule, whose mean error was 0.50 eV (77% of the rises' mean size). 40% of those layers were of O, CO, Cl or F, and 75% on pure metals. A full layer can jam, since a step's products need their whole size in it, which can give a false lack of growth. Growth can be very sensitive to those sizes: making one residue 7% smaller cut one cycle's a hundredfold, and giving fragments that differ only in H their own sizes, in place of one, moved some onsets by over 200 K, in several functionals alike. The model also assumes that H crowds only H, that bare metal atoms crowd only each other, that a co-reactant's own O, N, halogen, Si, B, Al or Zn species crowd only each other (but for O beside a halide or oxide precursor), and that all the rest crowd each other. In DFT's layers those groups do crowd each other. The assumption stands in for a real layer's defects and for reactions on top of it, so the groups' amounts can add up to more than a real face holds. One further run has a single group."}, "checks_against_measurements": ["This model missed our pass mark against published processes (70% of each outcome right, and temperatures within 50 K, better than guessing their median and 75% in order). So did an earlier version, whose cases guided its changes. It ran at its own doses, on flat faces, and is fitted to no case, but wasn't built blind to any. Growth counted, self-limited or not, at any temperature that the paper tried, unless one foreign solid stayed favoured. The figures are rev-vdW-DF2's. Its new cases are too few for a pass. Of 6 processes that grew the metal, it grew it in 3, but all of those are just old cases with one more dose. In 6 that grew an oxide or a nitride, it grew no metal, but nothing else either. For 7 precursors, its temperatures of decomposition were a mean 219 K from the published ones (42% of the absolute temperature; +162 K with its sign), or 120 K (23%; +40 K) if their carbon can become graphite, against 85 K for guessing their median. Many of the published ones are only upper bounds, and one is disputed. On the old cases, which are no test of the changes, it grew the metal in 19 of the 24 that did (RPBE in 4, and rev-vdW-DF2 in 2 if every adsorbate crowds every other), and wrongly in 3 of the 11 that didn't. It was off by 78 K (16%; +58 K) in 18 lowest reported temperatures of growth, against 47 K for guessing, and by 267 K (50%; +255 K) in 8 of decomposition, or 126 K (24%; +37 K) with graphite, against 86 K. Temperatures outside 50 to 650 °C count as those ends, and without graphite 9 of the 15 precursors didn't decompose below 650 °C. Most of the processes that grew the metal burn the ligands of Ru, Rh or Ir, and none confirms the model's growth from a chloride, or of a silicide or an aluminide.", "The model also missed our pass mark on published processes for Co, Cu, Ni, Pt, W and four nitrides, with no silicide or aluminide among them. They were listed beforehand, but the model was then changed after runs on closely related cycles, and a few weren't calculated. In rev-vdW-DF2 it grew the metal in 13 of 15 that did (7 if every adsorbate crowds every other, and 4 in RPBE), though two of those were only a Cu precursor's own decomposition. The count stayed at 13 until more of nitrogen's steps were added, which made it 14, but that came after these results had been seen, so the gain is no test. It grew the metal in just 2 of 12 more that had been set aside as poorer tests. It grew a conducting nitride in 2 of 10 that did, and only from 450 °C. Of 28 that gave an oxide, another nitride or nothing, it wrongly grew the conductor in 11 (4 with that crowding), and nothing in 14. With O₂ or O₃ as the only co-reactant, all 12 processes of Co, Cu, Ni and W really gave oxides, but it gave the metal in 7. It was off by a mean 122 K (23% of the absolute temperature; +89 K with its sign) in 11 lowest reported temperatures of growth, most of all on the nitrides, against 79 K for guessing their median. In 11 temperatures of decomposition, many only bounds and none on Cu or Ni, it was off by 264 K (51%; +264 K), or 135 K (26%; +84 K) with graphite, against 66 K. Those figures count as 650 °C the 2 that didn't grow below that, and the 7 that didn't decompose (1 with graphite).", "Against the tabulated enthalpies of 26 whole reactions of 12 precursors (halides, carbonyls and RuO₄), for each molecule of precursor, the mean absolute error was 1.57 eV (47% of the mean size) in rev-vdW-DF2, 1.59 (47%) in r²SCAN+rVV10, 1.94 (57%) in optB88-vdW and 1.76 (52%) in RPBE. Every one was too far uphill in every method, so the methods' spread doesn't show this error. VASP repeated three of them in all but RPBE, and was a further 0.05 to 0.36 eV uphill (2% to 13% of the error). In rev-vdW-DF2, 93 differences between them of over 0.3 eV (5.1 on average) were 15% off, and 95% had the right sign. So rev-vdW-DF2 missed our pass mark (0.5 eV and 15%). For 3 that burn two precursors' ligands, the mean absolute error was 5.53 eV (8.9% of the mean size) in rev-vdW-DF2, 4.46 (7.1%) in r²SCAN+rVV10, 5.67 (9.1%) in optB88-vdW and 4.88 (7.8%) in RPBE. So rev-vdW-DF2 missed our pass mark (the same).", "Against 15 barriers of small molecules on Ru, Rh, Ir and NiAl, derived from measurements (three are those of functionals that match molecular beams, one of them RPBE), the mean absolute error was 0.41 eV (46% of the mean size) in rev-vdW-DF2, 0.50 (55%) in r²SCAN+rVV10, 0.35 (39%) in optB88-vdW and 0.16 (18%) in RPBE. On average rev-vdW-DF2 put the 7 from the gas 0.56 eV (77%) too low, the 5 splittings on the surface 0.29 eV (31%) too low and the 3 recombinations 0.28 eV (22%) too high. In rev-vdW-DF2, 29 differences between them of over 0.2 eV (0.87 on average) were 58% off, and 86% had the right sign. So rev-vdW-DF2 missed our pass mark (0.2 eV and 25%, with differences under 50% off and 85% right in sign). RPBE met it. Trends between faces are barely tested. No measured case had a halogen, a precursor or a large ligand, or was on Mo or a silicide.", "Against 9 binding energies of H, O and small molecules on Ru, Rh and Ir, derived from measurements, the mean absolute error was 0.33 eV (29% of the mean size) in rev-vdW-DF2, 0.49 (43%) in r²SCAN+rVV10, 0.33 (29%) in optB88-vdW and 0.29 (25%) in RPBE. In rev-vdW-DF2, all of them were too strong. RPBE's error is mostly that of NH₃ and two alkanes, which it binds too weakly or not at all. In rev-vdW-DF2, 7 differences between them of over 0.2 eV (0.61 on average) were 25% off, and 100% had the right sign. So rev-vdW-DF2 missed our pass mark (0.2 eV and 25%, with differences under 50% off and 85% right in sign). Trends between faces are barely tested. No measured case had a halogen, a precursor or a large ligand, or was on Mo or a compound."], "this_network": {"fragments": 75, "steps": {"with a saddle": 145, "with no saddle on their lowest proposed path": 5, "with an estimated top": 14, "dropped, since a fragment of theirs falls apart by itself": 5, "left out for want of a value": 6}, "layers": 10, "left_out": ["MoO2(HBr)(NH)Br* → MoO2(NH)Br* + HBr*", "MoO2(HBr)NBr* → MoO2NBr* + HBr*", "MoO2(NH3)Br2* → MoO2(HBr)(NH2)Br*", "MoO2(NH)Br2* → MoO2(HBr)NBr*", "MoO2NBr* + H* → MoO2N* + HBr*", "H2* + Br* → HBr* + H*"]}, "how_steps_are_given": "Each functional's list is the reaction energy and the barrier (electronic, in eV), and log10 of the rate constant per second at 200, 300 and 400 °C. All are for the bare face, and count from reactants that lie apart, so crowding changes them. A rate is the constant times each reactant's coverage, and a landing's is for one site at its dose's pressure. The bonds and the prefactor are rev-vdW-DF2's, and the prefactor goes with the electronic barrier at 300 °C. The lists of fastest steps rank only scissions, chosen transfers and desorption, and not additions or most other reverse steps, which may be faster.", "cycle": {"simulation": "rev-vdW-DF2's at 375 °C", "outcome": "self-limited growth, off the film's composition", "its last cycle's balance for each Mo atom, to two figures, without traces but with side reactions, which an endless supply of gas can make huge": "MoO2Br2(g) + 14 NH3(g) → 0.97 MoN(s) + 0.99 Br2(g) + 19 H2(g) + 6.4 N2(g) + 2 H2O(g)", "doubt": "For its gases to leave at 375 °C, the model's crowding has to weaken their binding: Br2's by at least 3.4 eV. On a real face they may stay, or react in another way.", "route": "One closed route along that cycle's net flows, for one unit of MoN. Others run beside it, so its net reaction needn't be the balance.", "net": {"reaction": "MoO2Br2(g) + 1/2 H2(g) + NH3(g) → MoN(s) + Br2(g) + 2 H2O(g)", "electronic energy, and free energy at 200, 300 and 400 °C with each gas at 1 bar, in eV": {"rev-vdW-DF2": [1.22, 1.06, 1.02, 0.98], "r²SCAN+rVV10": [1.33, 1.18, 1.14, 1.1], "optB88-vdW": [1.42, 1.27, 1.23, 1.19], "RPBE": [2.19, 2.04, 1.99, 1.96]}, "agreement": "The functionals agree on the sign at 300 °C, where they differ by up to 0.97 eV, or 72% of its mean size."}, "doses": [{"dose": "MoO2Br2", "sum": "MoO2Br2(g) + 2 Br* → MoO2Br2* + Br2(g)", "steps": [{"step": "MoO2Br2(g) → MoO2Br2*", "rev-vdW-DF2": [-5.51, 0.0, 3.7, 3.6, 3.6], "r²SCAN+rVV10": [-6.13, 0.0, 3.7, 3.6, 3.6], "optB88-vdW": [-5.53, 0.0, 3.7, 3.6, 3.6], "RPBE": [-3.61, 0.0, 3.7, 3.6, 3.6]}, {"step": "2 Br* → Br2(g)", "note": "No minimum was found for Br2*, whose pieces stand for it.", "rev-vdW-DF2": [5.47, 5.47, -42.7, -32.7, -25.7], "r²SCAN+rVV10": [5.96, 5.96, -48.0, -37.1, -29.4], "optB88-vdW": [5.49, 5.49, -42.9, -32.9, -25.9], "RPBE": [4.34, 4.34, -30.7, -22.8, -17.3], "log10_prefactor": 15.4}]}, {"dose": "NH3", "sum": "MoO2Br2* + NH3(g) → MoO2NBr* + 3/2 H2(g) + Br*", "steps": [{"step": "NH3(g) → NH3*", "rev-vdW-DF2": [-1.28, 0.0, 5.3, 5.2, 5.2], "r²SCAN+rVV10": [-1.35, 0.0, 5.3, 5.2, 5.2], "optB88-vdW": [-1.3, 0.0, 5.3, 5.2, 5.2], "RPBE": [-0.73, 0.0, 5.3, 5.2, 5.2]}, {"step": "MoO2(NH2)Br2* → MoO2(NH2)Br* + Br*", "rev-vdW-DF2": [-1.36, 0.08, 11.7, 11.8, 11.9], "r²SCAN+rVV10": [-1.35, 0.12, 11.3, 11.5, 11.6], "optB88-vdW": [-1.31, 0.07, 11.8, 11.9, 12.0], "RPBE": [-1.02, 0.06, 11.9, 12.0, 12.1], "bonds_at_the_saddle": "Mo–Br 3.19 Å", "log10_prefactor": 12.5}, {"step": "MoO2(NH2)Br* → MoO2(NH)Br* + H*", "rev-vdW-DF2": [0.42, 1.52, -1.1, 1.5, 3.2], "r²SCAN+rVV10": [0.44, -2.1, 0.6, 2.5], "optB88-vdW": [0.46, 1.56, -1.4, 1.2, 3.0], "RPBE": [0.53, 1.58, -1.7, 1.0, 2.8], "bonds_at_the_saddle": "N–H 1.49 Å", "log10_prefactor": 14.9}, {"step": "MoO2(NH)Br* → MoO2NBr* + H*", "rev-vdW-DF2": [0.3, -2.3, 0.4, 2.4], "r²SCAN+rVV10": [0.32, 1.75, -3.7, -0.7, 1.4], "optB88-vdW": [0.33, 1.64, -2.6, 0.2, 2.2], "RPBE": [0.33, 1.61, -2.3, 0.5, 2.4], "bonds_at_the_saddle": "N–H 1.50 Å", "log10_prefactor": 14.7}, {"step": "2 H* → H2*", "times": "3/2", "rev-vdW-DF2": [0.37, 0.56, 6.6, 7.8, 8.6], "r²SCAN+rVV10": [0.29, 0.45, 7.8, 8.8, 9.4], "optB88-vdW": [0.26, 0.44, 7.8, 8.8, 9.4], "RPBE": [0.26, 0.42, 8.0, 8.9, 9.6], "bonds_at_the_saddle": "H–H 1.35 Å", "log10_prefactor": 12.7}, {"step": "H2* → H2(g)", "times": "3/2", "rev-vdW-DF2": [0.58, 0.58, 9.6, 10.5, 11.2], "r²SCAN+rVV10": [0.69, 0.69, 8.4, 9.5, 10.3], "optB88-vdW": [0.55, 0.55, 9.9, 10.7, 11.3], "RPBE": [0.33, 0.33, 12.3, 12.7, 13.0], "log10_prefactor": 15.6}, {"step": "MoO2Br2* + NH2* → MoO2(NH2)Br2*", "note": "In DFT further bonds parted beyond its top.", "rev-vdW-DF2": [0.68, 1.25, 0.1, 2.4, 4.0], "r²SCAN+rVV10": [0.66, 1.25, 0.0, 2.4, 4.0], "optB88-vdW": [0.65, 1.22, 0.4, 2.7, 4.3], "RPBE": [0.43, 1.01, 2.7, 4.5, 5.9], "bonds_at_the_saddle": "Mo–N 2.85 Å", "log10_prefactor": 13.4}, {"step": "NH3* + O* → NH2* + OH*", "rev-vdW-DF2": [0.11, 0.2, 10.8, 10.9, 11.0], "r²SCAN+rVV10": [0.04, 0.15, 11.4, 11.4, 11.4], "optB88-vdW": [0.12, 0.22, 10.6, 10.8, 10.9], "RPBE": [0.17, 0.22, 10.4, 10.7, 10.8], "bonds_at_the_saddle": "N–H 1.38 Å, H–O 1.16 Å", "log10_prefactor": 12.7}, {"step": "OH* → H* + O*", "rev-vdW-DF2": [-0.36, 0.78, 6.7, 7.9, 8.7], "r²SCAN+rVV10": [-0.3, 0.88, 5.7, 7.0, 7.9], "optB88-vdW": [-0.33, 0.82, 6.2, 7.5, 8.3], "RPBE": [-0.22, 0.85, 5.9, 7.2, 8.1], "bonds_at_the_saddle": "O–H 1.39 Å", "log10_prefactor": 14.7}]}, {"dose": "H2", "sum": "MoO2NBr* + 2 H2(g) → MoN(s) + 2 H2O(g) + Br*", "steps": [{"step": "MoO2NBr* → MoO2N* + Br*", "rev-vdW-DF2": [-0.38, 0.02, 12.3, 12.4, 12.4], "r²SCAN+rVV10": [-0.29, 0.02, 12.3, 12.3, 12.4], "optB88-vdW": [-0.34, 0.02, 12.4, 12.4, 12.4], "RPBE": [-0.23, 0.03, 12.2, 12.3, 12.3], "bonds_at_the_saddle": "Mo–Br 3.25 Å", "log10_prefactor": 12.5}, {"step": "MoO2N* → MoON* + O*", "rev-vdW-DF2": [0.74, 1.13, 1.2, 3.3, 4.8], "r²SCAN+rVV10": [0.83, 1.19, 0.6, 2.8, 4.4], "optB88-vdW": [0.72, 1.09, 1.7, 3.7, 5.1], "RPBE": [0.91, 1.27, -0.2, 2.2, 3.8], "bonds_at_the_saddle": "Mo–O 2.48 Å", "log10_prefactor": 13.3}, {"step": "MoON* → MoN(s) + O*, as at a kink, with no saddle by assumption", "reaction_energy_eV": {"rev-vdW-DF2": -0.82, "r²SCAN+rVV10": -0.78, "optB88-vdW": -0.75, "RPBE": -0.5}}, {"step": "H2(g) → H2*", "times": "2", "rev-vdW-DF2": [-0.58, 0.0, 5.8, 5.7, 5.7], "r²SCAN+rVV10": [-0.69, 0.0, 5.8, 5.7, 5.7], "optB88-vdW": [-0.55, 0.0, 5.8, 5.7, 5.7], "RPBE": [-0.33, 0.0, 5.8, 5.7, 5.7]}, {"step": "H2* → 2 H*", "times": "2", "rev-vdW-DF2": [-0.37, 0.18, 12.2, 12.4, 12.6], "r²SCAN+rVV10": [-0.29, 0.15, 12.5, 12.7, 12.8], "optB88-vdW": [-0.26, 0.19, 12.2, 12.4, 12.6], "RPBE": [-0.26, 0.17, 12.4, 12.6, 12.7], "bonds_at_the_saddle": "H–H 1.35 Å", "log10_prefactor": 14.0}, {"step": "H* + O* → OH*", "times": "4", "rev-vdW-DF2": [0.36, 1.14, 1.1, 3.2, 4.7], "r²SCAN+rVV10": [0.3, 1.18, 0.7, 2.9, 4.4], "optB88-vdW": [0.33, 1.15, 1.0, 3.1, 4.6], "RPBE": [0.22, 1.07, 1.8, 3.8, 5.2], "bonds_at_the_saddle": "O–H 1.39 Å", "log10_prefactor": 13.3}, {"step": "2 OH* → H2O* + O*", "times": "2", "note": "Its lowest proposed path had no saddle. Any further barrier is the height of a pose on that path over the lowest one.", "rev-vdW-DF2": [0.31, 0.31, 10.7, 11.4, 11.9], "r²SCAN+rVV10": [0.37, 0.37, 10.0, 10.8, 11.4], "optB88-vdW": [0.32, 0.32, 10.6, 11.3, 11.8], "RPBE": [0.25, 0.25, 11.3, 11.9, 12.3], "log10_prefactor": 14.1}, {"step": "H2O* → H2O(g)", "times": "2", "rev-vdW-DF2": [0.82, 0.82, 7.2, 8.6, 9.5], "r²SCAN+rVV10": [0.92, 0.92, 6.1, 7.7, 8.7], "optB88-vdW": [0.83, 0.83, 7.1, 8.5, 9.4], "RPBE": [0.35, 0.35, 12.3, 12.7, 13.0], "log10_prefactor": 15.8}]}]}, "competing_reactions": {"fastest_steps_of_each_reactant_and_ligand": {"MoO2Br2*": [{"step": "MoO2Br2* → MoO2Br* + Br*, with no saddle by assumption", "note": "Many starts of MoO2Br2* fell apart as they relaxed on the learned potential PET-MAD, so the simulation lets it split and rejoin with no saddle, beside any path that has one. DFT didn't test that.", "reaction_energy_eV": {"rev-vdW-DF2": 0.09, "r²SCAN+rVV10": 0.17, "optB88-vdW": 0.11, "RPBE": 0.13}}, {"step": "MoO2Br2* → MoO2Br* + Br*", "rev-vdW-DF2": [0.09, 0.18, 10.8, 11.1, 11.4], "r²SCAN+rVV10": [0.17, 0.18, 10.8, 11.1, 11.4], "optB88-vdW": [0.11, 0.17, 10.9, 11.2, 11.4], "RPBE": [0.13, 0.2, 10.6, 11.0, 11.2], "bonds_at_the_saddle": "Mo–Br 3.31 Å", "log10_prefactor": 12.7}, {"step": "MoO2Br2* → MoOBr2* + O*", "note": "In DFT further bonds parted beyond its top.", "rev-vdW-DF2": [1.3, 1.61, -3.5, -0.5, 1.6], "r²SCAN+rVV10": [1.44, 1.64, -3.8, -0.8, 1.4], "optB88-vdW": [1.3, 1.59, -3.3, -0.3, 1.7], "RPBE": [1.35, 1.6, -3.4, -0.4, 1.7], "bonds_at_the_saddle": "Mo–O 3.30 Å", "log10_prefactor": 13.6}, {"step": "MoO2Br2* → MoO2Br2(g)", "rev-vdW-DF2": [5.51, 5.51, -39.1, -29.0, -22.0], "r²SCAN+rVV10": [6.13, 6.13, -45.7, -34.4, -26.6], "optB88-vdW": [5.53, 5.53, -39.3, -29.2, -22.1], "RPBE": [3.61, 3.61, -18.9, -12.3, -7.8], "log10_prefactor": 19.5}], "NH3*": [{"step": "NH3* + O* → NH2* + OH*", "values": "as above"}, {"step": "NH3* + NH* → 2 NH2*", "rev-vdW-DF2": [0.03, 0.74, 5.2, 6.3, 7.1], "r²SCAN+rVV10": [-0.11, 0.61, 6.5, 7.4, 8.0], "optB88-vdW": [0.01, 0.73, 5.3, 6.4, 7.2], "RPBE": [0.04, 0.69, 5.6, 6.7, 7.4], "bonds_at_the_saddle": "N–H 1.39 Å, N–H 1.22 Å", "log10_prefactor": 12.8}, {"step": "NH3* + N* → NH2* + NH*", "rev-vdW-DF2": [-0.19, 0.85, 4.3, 5.6, 6.5], "r²SCAN+rVV10": [-0.21, 0.8, 4.8, 6.0, 6.9], "optB88-vdW": [-0.2, 0.87, 4.0, 5.3, 6.3], "RPBE": [-0.06, 0.88, 3.9, 5.3, 6.2], "bonds_at_the_saddle": "N–H 1.20 Å, N–H 1.45 Å", "log10_prefactor": 13.0}, {"step": "NH3* → NH3(g)", "rev-vdW-DF2": [1.28, 1.28, 2.6, 4.8, 6.3], "r²SCAN+rVV10": [1.35, 1.35, 1.9, 4.2, 5.7], "optB88-vdW": [1.3, 1.3, 2.5, 4.7, 6.2], "RPBE": [0.73, 0.73, 8.5, 9.7, 10.4], "log10_prefactor": 16.1}, {"step": "NH3* → NH2* + H*", "rev-vdW-DF2": [-0.25, 1.12, 2.8, 4.5, 5.7], "r²SCAN+rVV10": [-0.26, 1.17, 2.3, 4.1, 5.3], "optB88-vdW": [-0.2, 1.15, 2.4, 4.2, 5.4], "RPBE": [-0.05, 1.24, 1.5, 3.4, 4.8], "bonds_at_the_saddle": "N–H 1.48 Å", "log10_prefactor": 14.3}], "H2*": [{"step": "H2* → 2 H*", "values": "as above"}, {"step": "H2* → H2(g)", "values": "as above"}, {"step": "H2* + O* → OH* + H*", "rev-vdW-DF2": [-0.01, 0.55, 7.3, 8.2, 8.9], "r²SCAN+rVV10": [0.01, 0.58, 7.0, 8.0, 8.7], "optB88-vdW": [0.07, 0.57, 7.0, 8.0, 8.7], "RPBE": [-0.04, 0.54, 7.4, 8.3, 9.0], "bonds_at_the_saddle": "H–H 0.94 Å, H–O 1.40 Å", "log10_prefactor": 13.1}]}, "the_precursor_alone": {"about": "One dose and purge of the precursor on the clean face at 400 °C, in rev-vdW-DF2's simulation.", "gases_given_off_less_taken_up_per_nm2": {"MoO2Br2(g)": -2.9, "MoOBr3(g)": 0.011}, "left_on_each_nm2": {"N*": 5.0, "MoO2Br2*": 2.8}, "one_of_its_routes": "MoO2Br2(g) → MoO2Br2*", "steps": [{"step": "MoO2Br2(g) → MoO2Br2*", "values": "as above"}]}, "by_thermodynamics": {"about": "Each reactant's most favourable overall reaction by itself or with the film, whatever its rate, among the calculated solids and this network's gases, by rev-vdW-DF2's free energy at 300 °C.", "MoO2Br2": {"reaction": "Mo2N(s) + MoO2Br2(g) → MoBr2(s) + MoO2(s) + MoN(s)", "electronic energy, and free energy at 200, 300 and 400 °C with each gas at 1 bar, in eV": {"rev-vdW-DF2": [-2.52, -1.26, -1.01, -0.76], "r²SCAN+rVV10": [-3.03, -1.77, -1.52, -1.27], "optB88-vdW": [-2.8, -1.54, -1.29, -1.05], "RPBE": [-0.66, 0.6, 0.85, 1.1]}, "agreement": "The functionals disagree on the sign at 300 °C, where they differ by up to 2.37 eV, or 203% of its mean size."}, "NH3": {"reaction": "Mo2N(s) + NH3(g) → 2 MoN(s) + 3/2 H2(g)", "electronic energy, and free energy at 200, 300 and 400 °C with each gas at 1 bar, in eV": {"rev-vdW-DF2": [-0.3, -0.66, -0.67, -0.69], "r²SCAN+rVV10": [-0.24, -0.6, -0.61, -0.63], "optB88-vdW": [-0.39, -0.75, -0.76, -0.78], "RPBE": [0.36, 0.0, -0.01, -0.03]}, "agreement": "The functionals agree on the sign at 300 °C, where they differ by up to 0.75 eV, or 146% of its mean size."}, "H2": "none"}, "decomposition_in_the_gas": {"method": "Single points in Gaussian bases in our DFT code, on PBE0-D3(BJ) structures, for the single steps that a search with the learned potential OrbMol-v2 found likeliest. Saddles have transition-state theory's rates, and bonds that break without one a ceiling, from rejoining at every collision. The rates are for 10 Pa of the vapour in 100 Pa of N2, and are forward ones alone, so less is lost where the products rejoin. Surfaces, chains and routes of several steps aren't counted, and can be far faster. Against 5 measured rates of silanes' and aluminium alkyls' eliminations at high pressure, the rates were off by a mean factor of 18.1 in ωB97M-V, 19.8 in PBE0-D3(BJ) and 86.0 in r²SCAN-D4. As free-energy barriers, in ωB97M-V, 8 differences between them of over 0.2 eV (0.68 on average) were 29% off, and 100% had the right sign. So ωB97M-V missed our pass mark (tenfold, with differences under 50% off and 85% right in sign). No transition metal's rate was checked, nor the slowing at low pressure. These rates aren't in the simulation.", "MoO2Br2": {"fastest_at_400_°C": "MoO2Br2 → MoO2Br + Br", "log10 of a ceiling on the calculated channels' forward rate per second at 200, 300 and 400 °C": {"ωB97M-V": [-20.3, -14.4, -10.3], "PBE0-D3(BJ)": [-22.4, -16.1, -11.7], "r²SCAN-D4": [-24.1, -17.5, -12.9], "ωB97M(2)": [-22.9, -16.5, -12.0], "CCSD(T)": [-22.0, -15.8, -11.5]}}, "NH3": {"fastest_at_400_°C": "NH3 → NH2 + H", "log10 of a ceiling on the calculated channels' forward rate per second at 200, 300 and 400 °C": {"ωB97M-V": [-38.2, -29.6, -23.6], "PBE0-D3(BJ)": [-36.8, -28.6, -22.7], "r²SCAN-D4": [-36.3, -28.1, -22.3], "ωB97M(2)": [-38.4, -29.8, -23.8], "CCSD(T)": [-37.9, -29.4, -23.5]}}, "H2": {"fastest_at_400_°C": "H2 → 2 H", "log10 of a ceiling on the calculated channels' forward rate per second at 200, 300 and 400 °C": {"ωB97M-V": [-39.8, -31.6, -25.8], "PBE0-D3(BJ)": [-38.0, -30.1, -24.5], "r²SCAN-D4": [-39.4, -31.3, -25.6], "ωB97M(2)": [-39.8, -31.6, -25.8], "CCSD(T)": [-40.2, -31.9, -26.1]}}}}, "simulated_growth": {"about": "Simulated every 25 °C. Growth is the metal's atoms a nm² in the last cycle, and counts from 0.15. It's unlimited, as in chemical vapour deposition, if it's over 30 or if a dose of the precursor by itself still deposits over a quarter as much after 200 to 1,900 s of it, on the shared steps, which lack any traps or routes that this cycle's add. That deposit may then still be changing, by tenfold or more. What one reactant deposits otherwise is named at about that share, and etching is a net loss of the metal. Such rates assume an endless supply of gas. Self-limited growth needn't be saturated, since the cycle may clear the residues that stop a reactant by itself. A window is where growth is self-limited, the metal's share of the deposit is within 9 at.% of the film's, the precursor doesn't go on depositing with its residues, and no foreign solid is named. One is named only if it's favoured at the end of every dose (in unlimited growth, of the precursor's), among the elements and the incomplete set of compounds, nearly all binary, that were calculated. The face also has to hold over one atom a nm² of each of its foreign elements, even if only in whole ligands, so a solid may be favoured within a window too. Of several, the one that gains most for each of its atoms is named, though another may be more stable. Where the cycles swing, and no solid passes that test in all of them, one that passes it in over half of them is named. All four functionals put every checked deposition from a halide, a carbonyl or RuO4 too far uphill, by about half of its enthalpy's mean size, so a lack of growth, or etching, may be false even where they agree.", "doubt": "On a nitride the model has only some of the states through which a real cycle may run, and the metal has to lose its halogens and organic ligands before it joins the film. That can decide the outcome, so a lack of growth may be false. In rev-vdW-DF2 a deposit of another composition grows at 325 to 625 °C, which doesn't count as the film. At 325 °C the solids gain 0.91 N for each Mo. MoO2Br or MoOBr2 leaves as fast as its vapour pressure in the model allows at 475 °C in rev-vdW-DF2; 375 and 500 to 575 °C in r²SCAN+rVV10; 500 to 525 °C in optB88-vdW. That rate is an upper bound, and the pressure can be several powers of ten off, so any etching, onset or end of growth there is unsure. At 275 to 300 °C in rev-vdW-DF2; 300 °C in optB88-vdW the cycles don't settle, but swing, and their mean is given. Such swings need the model's uniform layer, and may not be real. Near or below the simulated amounts of N*, DFT's layers rebuild the face or react, so their saturation is unsure, and a real face may go on reacting.", "rev-vdW-DF2": {"outcomes": {"50 to 300 °C": "no growth of Mo2N", "325 to 625 °C": "self-limited growth, off the film's composition", "650 °C": "self-limited growth; a dose converts or removes nearly all of the main solid within reach, so the amounts may depend on that assumed depth"}, "°C": [100, 150, 200, 250, 300, 350, 400], "Mo in a cycle": [0, 0, 0, 0, 0.09, 1.7, 1.8], "N in a cycle": [0, 0, 0, 0, 0.088, 1.6, 1.8], "Mo from the precursor alone": [0, 0, 0, 0, 0, 0, 0], "still_changing_in_the_last_cycle": "50 °C", "where_the_layer_swings_from_cycle_to_cycle_so_that_the_last_ones'_mean_is_given": "275 to 300 °C", "at_300_°C_where_the_cycles_give_no_growth": {"left_on_each_nm2": {"N*": 5.6, "MoO2Br2*": 2.4, "Br*": 0.63, "MoO2*": 0.069}}}, "r²SCAN+rVV10": {"outcomes": {"50 °C": "no growth of Mo2N, with solid MoO2 favoured", "75 to 350 °C": "no growth of Mo2N", "375 °C": "self-limited growth; a dose converts or removes nearly all of the main solid within reach, so the amounts may depend on that assumed depth", "400 to 625 °C": "self-limited growth, off the film's composition", "650 °C": "etching"}, "°C": [100, 150, 200, 250, 300, 350, 400], "Mo in a cycle": [0, 0, 0, 0, 0, 0.028, 2.1], "N in a cycle": [0, 0, 0, 0, 0, 0.026, 1.6], "Mo from the precursor alone": [0, 0, 0, 0, 0, 0, 0], "still_changing_in_the_last_cycle": "75 °C", "at_350_°C_where_the_cycles_give_no_growth": {"left_on_each_nm2": {"N*": 5.6, "MoO2Br2*": 2.6, "Br*": 0.23}, "most_limiting_step": "NH2* + OH* → NH3* + O*, in the dose and purge of H2. Its barrier on the bare face is 0.10 eV. Made ten times faster both ways, it raises the growth a few cycles later from 0.028 to 2.1, the most of 28 tried that pile up no residue. Over the last 20 of 200 more cycles the mean growth is 2.1 with that haste, and 0.028 without."}}, "optB88-vdW": {"outcomes": {"50 °C": "no growth of Mo2N, with solid MoO2 favoured", "75 to 275 °C": "no growth of Mo2N", "300 to 600 °C": "self-limited growth, off the film's composition", "625 °C": "self-limited growth; a dose converts or removes nearly all of the main solid within reach, so the amounts may depend on that assumed depth", "650 °C": "etching; a dose converts or removes nearly all of the main solid within reach, so the amounts may depend on that assumed depth"}, "°C": [100, 150, 200, 250, 300, 350, 400], "Mo in a cycle": [0, 0, 0, 0, 0.57, 1.4, 1.5], "N in a cycle": [0, 0, 0, 0, 0.56, 1.4, 1.5], "Mo from the precursor alone": [0, 0, 0, 0, 0, 0, 0], "where_the_layer_swings_from_cycle_to_cycle_so_that_the_last_ones'_mean_is_given": "300 °C", "at_275_°C_where_the_cycles_give_no_growth": {"left_on_each_nm2": {"N*": 11, "MoO2Br2*": 2.9, "Br*": 0.059}, "most_limiting_step": "OH* + H* → H2O*, in the dose and purge of H2. Its barrier on the bare face is 1.22 eV. Made ten times faster both ways, it raises the growth a few cycles later from 0.0009 to 0.0028, the most of 29 tried that pile up no residue. Over the last 20 of 200 more cycles the mean growth is 0.0059 with that haste, and 0.0009 without."}}, "RPBE": {"outcomes": {"50 to 425 °C": "no growth of Mo2N", "450 to 475 °C": "self-limited growth, off the film's composition", "500 °C": "self-limited growth; a dose converts or removes nearly all of the main solid within reach, so the amounts may depend on that assumed depth", "525 to 650 °C": "etching; a dose converts or removes nearly all of the main solid within reach, so the amounts may depend on that assumed depth"}, "°C": [100, 150, 200, 250, 300, 350, 400], "Mo in a cycle": [0, 0, 0, 0, 0.012, 0.041, 0.086], "N in a cycle": [0, 0, 0.018, 0, 0.012, 0.041, 0.084], "Mo from the precursor alone": [0, 0, 0, 0, 0, -0.0099, -0.049], "at_400_°C_where_the_cycles_give_no_growth": {"left_on_each_nm2": {"N*": 8.8, "Br*": 2.6, "MoO2N*": 1.5, "MoO2*": 0.3}, "most_limiting_step": "2 OH* → H2O* + O*, in the dose and purge of H2. Its barrier on the bare face is 0.25 eV. Made ten times faster both ways, it raises the growth a few cycles later from 0.086 to 0.55, the most of 24 tried that pile up no residue. Over the last 20 of 200 more cycles the mean growth is 0.55 with that haste, and 0.086 without."}}, "rev-vdW-DF2, if every adsorbate crowds every other": {"50 to 125 °C": "no growth of Mo2N", "150 to 250 °C": "no growth of Mo2N, with solid MoO2 favoured", "275 to 325 °C": "no growth of Mo2N", "350 to 375 °C": "self-limited growth, off the film's composition", "400 °C": "no growth of Mo2N", "425 °C": "no growth of Mo2N; the precursor by itself deposits more if its residues can form MoO2", "450 to 625 °C": "self-limited growth, off the film's composition", "650 °C": "self-limited growth; a dose converts or removes nearly all of the main solid within reach, so the amounts may depend on that assumed depth"}, "rev-vdW-DF2, if a metal atom can join or leave the film with one halogen, as at a kink": {"50 to 300 °C": "no growth of Mo2N", "325 to 625 °C": "self-limited growth, off the film's composition", "650 °C": "self-limited growth; a dose converts or removes nearly all of the main solid within reach, so the amounts may depend on that assumed depth"}}, "one_simulated_cycle": {"about": "Cycle 6 of rev-vdW-DF2's simulation at 375 °C, on each nm². Only the largest amounts are given.", "doses": [{"dose": "MoO2Br2", "gases_given_off_less_taken_up": {"MoO2Br2(g)": -2.6, "Br2(g)": 1.8, "MoOBr3(g)": 0.025}, "left_after_its_purge": {"N*": 5.6, "MoO2Br2*": 2.6, "Br*": 0.71}, "change_in_solids": {}}, {"dose": "NH3", "gases_given_off_less_taken_up": {"H2(g)": 45, "NH3(g)": -30, "N2(g)": 12, "MoO2Br2(g)": 0.76, "H2O(g)": 0.044}, "left_after_its_purge": {"N*": 11, "Br*": 2.7, "MoO2NBr*": 0.94, "O*": 0.81, "MoO2Br2*": 0.35, "MoO2N*": 0.1}, "change_in_solids": {"MoN(s)": 0.66, "Mo2N(s)": -0.11}}, {"dose": "H2", "gases_given_off_less_taken_up": {"H2(g)": -12, "NH3(g)": 5.3, "H2O(g)": 3.6}, "left_after_its_purge": {"N*": 5.6, "Br*": 4.3}, "change_in_solids": {"MoN(s)": 1.1, "Mo2N(s)": 0.14}}]}, "simulated_window_up_to_400_°C": {"rev-vdW-DF2": "none", "r²SCAN+rVV10": "375 °C", "optB88-vdW": "none", "RPBE": "none", "agreement": "The functionals disagree on whether there is one.", "rev-vdW-DF2, if every adsorbate crowds every other": "none", "rev-vdW-DF2, if the steps whose tops weren't found have no barrier": "none", "rev-vdW-DF2, if a metal atom can join or leave the film with one halogen, as at a kink": "none", "self-limited growth, without the window's other conditions": {"rev-vdW-DF2": "325 to 400 °C", "r²SCAN+rVV10": "375 to 400 °C", "optB88-vdW": "300 to 400 °C", "RPBE": "none"}}}